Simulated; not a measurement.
{"formula": "MnRh5Al4", "space_group": "P4/mmm", "property": "magnetic moments under pressure", "method": {"name": "r²SCAN, from cells of slightly less and more volume with the shape and atoms relaxed, at 0 K", "program": "dft", "known_error": "In our tests of r²SCAN on three strongly magnetic metals, the net moment's fall with pressure was within 12% of the measured one in two of them, but three times too small in YFe₂, and in 29 crystals whose d ln m/d ln V was 1 or more, another meta-GGA found no magnetic order in half, and typically differed by a factor of two in the rest."}, "notes": ["The remaining notes are on the crystal's structure and ground state.", "r²SCAN can give a metal moments that are too large, or that the real one lacks, and can choose the wrong order."], "values": {"log_moment_slope_with_log_volume": 0.25, "hydrostatic_bulk_modulus_GPa": 204}, "structure": {"cell": {"a": 2.987, "c": 15.008}, "sites": [["Mn", "1a", 0, 0, 0], ["Rh", "1d", 0.5, 0.5, 0.5], ["Rh", "2h", 0.5, 0.5, 0.1066], ["Rh", "2h", 0.5, 0.5, 0.3029], ["Al", "2g", 0, 0, 0.1994], ["Al", "2g", 0, 0, 0.4001]], "relaxed_in": "r²SCAN", "starting_structure": "a calculated one from the Alexandria database"}, "ground_state": {"method": "r²SCAN", "program": "dft", "energy_above_hull_meV_per_atom": 11, "magnetic_order": "ferromagnetic"}, "notes_on_the_results": {"notes": ["With 2% less and more volume (steps of 0.02 in ln V), and the shape and atoms relaxed, in the same magnetic order, the pressure changes by +4.27 and −3.89 GPa, which is a bulk modulus of 204 GPa. Each 1% of volume changes a by 0.32% and c by 0.35%.", "The integral of the spin density's size, which is 0.51 μB per atom, changes by −0.50% when squeezed and by +0.49% when stretched, so d ln m/d ln V is 0.25. The net moment changes by −0.022 and +0.021 μB per formula unit."]}, "run_times": {"this_property": ["r²SCAN relaxation in a fixed cell, 5 runs (10 atoms, 676 k-points, spin-polarised): from 12 s (1 step) to 29 s (3 steps) on 16 vCPUs (AMD EPYC), summing to 1.7 min."]}}